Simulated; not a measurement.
{"formula": "C3H10CaCl2N2O4", "space_group": "P-1", "property": "Seebeck coefficient against doping and temperature", "of": {"carriers": "electrons"}, "method": {"name": "Boltzmann equation at a constant relaxation time, on r²SCAN's bands with spin–orbit coupling and without rVV10", "program": "The DFT code and BoltzTraP2 26.3.1", "known_error": "In our only tests with gaps over 1 eV in r²SCAN, on three oxides and TiCoSb, whose gaps reach 2.2 eV, it fell short of all 14 measured coefficients, typically by a third. Our checks add no k-points between the lines that a note describes, so a value can occasionally be off by several times what they show, above all where many bands cross near an edge, as in a supercell."}, "notes": ["Each mass is that of one parabolic band with as many electrons and the same conductivity or Seebeck coefficient.", "The values without an axis are for grains of all orientations side by side. In so low a symmetry the axes are the conductivity's principal ones, which are found anew at each doping and temperature.", "While one sign of carrier conducts, the coefficient depends on how the relaxation time changes with energy, and not on its length. The second set of values has scattering in proportion to the density of states, which in doped crystals missed measurements by more, nearly always falling short, and sometimes had the wrong sign.", "Doping only moves the Fermi level in the static crystal's bands, which is crude at 10²¹ per cm³. Phonon drag and polarons are left out, and whether the crystal can be so doped or so heated isn't calculated.", "The remaining notes are on the crystal's structure and ground state.", "The gap in r²SCAN+rVV10 is typically 20 to 30% too narrow, by our tests."], "caution": "Some of these results are doubtful; see the notes after them.", "structure": {"cell": {"a": 5.812, "b": 7.642, "c": 11.436, "alpha": 72.19, "beta": 80.92, "gamma": 87.77}, "sites": [["Ca", "1a", 0, 0, 0], ["Ca", "1h", 0.5, 0.5, 0.5], ["C", "2i", 0.0362, 0.7211, 0.704], ["C", "2i", 0.1356, 0.1944, 0.2161], ["C", "2i", 0.2123, 0.5848, 0.7602], ["O", "2i", 0.0971, 0.1792, 0.115], ["O", "2i", 0.1913, 0.6359, 0.3966], ["O", "2i", 0.3149, 0.1011, 0.8382], ["O", "2i", 0.3329, 0.5063, 0.6913], ["N", "2i", 0.2397, 0.5529, 0.8773], ["N", "2i", 0.3278, 0.1315, 0.2626], ["H", "2i", 0.0553, 0.3424, 0.3492], ["H", "2i", 0.0469, 0.696, 0.4189], ["H", "2i", 0.1372, 0.8361, 0.6348], ["H", "2i", 0.1489, 0.6245, 0.9302], ["H", "2i", 0.2102, 0.6626, 0.3064], ["H", "2i", 0.2907, 0.1531, 0.7517], ["H", "2i", 0.3483, 0.1348, 0.3484], ["H", "2i", 0.369, 0.4677, 0.9095], ["H", "2i", 0.4476, 0.0646, 0.2172], ["H", "2i", 0.4373, 0.1766, 0.8496], ["Cl", "2i", 0.2681, 0.7126, 0.1096], ["Cl", "2i", 0.2835, 0.1664, 0.5562]], "relaxed_in": "r²SCAN+rVV10", "starting_structure": "a measured one from the Crystallography Open Database"}, "values": {"net_doping_per_cm3": [1e+18, 1e+19, 1e+20, 1e+21], "seebeck_coefficient_microvolt_per_K": {"300 K": [-701, -503, -305, -110], "600 K": [-764, -566, -368, -172], "900 K": [-800, -601, -403, -206]}, "seebeck_coefficient_with_scattering_by_density_of_states_microvolt_per_K": {"300 K": [-666, -468, -272, -93], "600 K": [-751, -553, -355, -166], "900 K": [-803, -604, -406, -215]}, "seebeck_coefficient_by_axis_microvolt_per_K": {"best conducting": {"300 K": [-703, -505, -307, -112], "600 K": [-764, -566, -368, -172], "900 K": [-801, -603, -405, -209]}, "second": {"300 K": [-695, -496, -298, -102], "600 K": [-758, -560, -362, -168], "900 K": [-792, -593, -395, -196]}, "third": {"300 K": [-715, -517, -320, -134], "600 K": [-785, -586, -388, -191], "900 K": [-817, -618, -420, -222]}}, "conductivity_over_relaxation_time_1e18_per_ohm_m_s": {"300 K": [0.0033, 0.033, 0.32, 2.5], "600 K": [0.0021, 0.021, 0.21, 1.8], "900 K": [0.0016, 0.016, 0.16, 1.5]}, "conductivity_over_relaxation_time_by_axis_1e18_per_ohm_m_s": {"best conducting": {"300 K": [0.0054, 0.054, 0.53, 4.2], "600 K": [0.0035, 0.035, 0.34, 3.0], "900 K": [0.0027, 0.027, 0.27, 2.5]}, "second": {"300 K": [0.0036, 0.036, 0.35, 2.6], "600 K": [0.0022, 0.022, 0.21, 1.8], "900 K": [0.0017, 0.017, 0.16, 1.5]}, "third": {"300 K": [0.0008, 0.008, 0.078, 0.65], "600 K": [0.0006, 0.006, 0.059, 0.54], "900 K": [0.00051, 0.0051, 0.05, 0.47]}}, "fermi_level_above_the_conduction_band_bottom_eV": {"300 K": [-0.16, -0.1, -0.04, 0.04], "600 K": [-0.37, -0.25, -0.13, 0.0], "900 K": [-0.6, -0.42, -0.24, -0.05]}, "conductivity_mass_in_electron_masses": {"300 K": [8.6, 8.6, 8.8, 11], "600 K": [14, 14, 14, 16], "900 K": [17, 17, 18, 19]}, "seebeck_mass_in_electron_masses": {"300 K": [5.0, 5.0, 4.9, 4.1], "600 K": [4.1, 4.1, 4.0, 3.8], "900 K": [3.6, 3.6, 3.5, 3.4]}, "highest_power_factor_over_relaxation_time_1e10_W_per_m_K2_s": {"300 K": 4.1, "600 K": 5.4, "900 K": 6.2}, "doping_at_that_power_factor_per_cm3": {"300 K": 4e+20, "600 K": 8e+20, "900 K": 1e+21}, "seebeck_coefficient_at_that_power_factor_microvolt_per_K": {"300 K": -191, "600 K": -188, "900 K": -206}, "gap_of_these_bands_eV": 5.55}, "ground_state": {"method": "r²SCAN+rVV10", "program": "dft", "energy_above_hull_meV_per_atom": 90, "magnetic_order": "none"}, "notes_on_the_results": {"notes": ["The electrons are so heavy that they may hop rather than move in bands, which the calculation assumes.", "The bands have a gap of 5.55 eV, against a gap of 5.56 eV without spin–orbit coupling.", "Within 0.3 eV of their bottom, the conduction bands have minima at the zone-boundary point k = (0.5, −0.5, 0) (one valley), at the zone-boundary point k = (0.5, 0, 0) (one valley, 0.12 eV higher) and at the zone-boundary point k = (0.5, 0, 0.5) (one valley, 0.21 eV higher). Here k is in the reciprocal axes of the conventional cell. Valleys with a barrier of under 15 meV between them count as one. Where two bands cross, the interpolation can make the crossing look like a valley.", "The sums count the calculated bands' states within 1.2 eV of the band edges, with BoltzTraP2's limit on the Fermi function's argument (fd._FD_XMAX) set to 60. For the second set, our script finds the mean squared velocity at each energy in bins of 0.005 meV, on up to eight randomly shifted k-meshes.", "BoltzTraP2 interpolated the bands from 218 k-points that symmetry leaves distinct, and misses further points near the edges by about 2 meV. The crystal's lattice planes lie up to 10.8 Å apart, so each k-point near a band edge was put on a line of 12 across the zone, at right angles to those planes. As a check, the sums were repeated with lines of half as many, and with a Fourier series that is smoother from one line to the next, each time with other random shifts. That changes the given tables of Seebeck coefficients and conductivities by 4% or less, with a coefficient's size taken as at least 86 μV/K and at most 500.", "The highest power factor is sought among the dopings of 10¹⁷ to 10²¹ per cm³ that give the coefficient the carriers' own sign, and leave the Fermi level within 0.5 eV of the gap. At 900 K it is still rising at one of those limits.", "The remaining notes are on the crystal's structure and ground state.", "Its volume ends 6% smaller than in the measured structure from which it began. The calculation leaves out thermal and zero-point expansion."]}, "run_times": {"this_property": ["r²SCAN single point, 2 runs (44 atoms): 9 s (24 k-points) and 18 s (90 k-points) on 16 vCPUs (AMD EPYC).", "r²SCAN single point with band energies, 3 runs (44 atoms, 24 k-points): from 11 s (bands at 15 k-points) to 30 s (bands at 109 k-points) on 16 vCPUs (AMD EPYC), summing to 61 s.", "r²SCAN+SOC single point with band energies, 2 runs (44 atoms, 24 k-points): 52 s (bands at 35 k-points) and 78 s (bands at 46 k-points) on 16 vCPUs (Intel Xeon).", "r²SCAN+SOC single point with band energies (44 atoms, 24 k-points, bands at 171 k-points): 5.2 min on 16 vCPUs (Intel Xeon).", "BoltzTraP2, band interpolation and Boltzmann transport, 3 runs (44 atoms, 26 bands): from 17 s (110 irreducible k-points) to 21 s (218 irreducible k-points) on 4 vCPUs (Intel Xeon), summing to 59 s.", "BoltzTraP2, band interpolation and search for valleys (44 atoms, 26 bands, 53 irreducible k-points): 2 s on 4 vCPUs (AMD EPYC).", "Together these used 2.4 vCPU-hours."]}}